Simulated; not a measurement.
{"formula": "Li5Ni4MnO10", "space_group": "P-1", "property": "band gap", "method": {"name": "HSE06, without phonons or spin–orbit coupling", "program": "dft", "known_error": "In our tests on 44 magnetic insulators of 3d metals, HSE06 missed the measured gap, mostly an edge of absorption, by 0.7 eV on average, and was usually too wide."}, "notes": ["Whether the gap is direct is left open, since the calculated cell is nearly 10 copies of a smaller one, whose bands it folds together.", "HSE06 can hold up moments and open a false gap in a compound that is really a metal, as many with one d electron or a mixed valence are.", "The remaining notes are on the crystal's structure and ground state.", "r²SCAN+U can choose the wrong magnetic order, or give one to a crystal that really has none.", "With a U, an order of the d orbitals can distort a crystal far more than it really does."], "values": {"band_gap_eV": 1.74, "gap_type": null, "least_direct_gap_eV": null, "sizes_of_the_largest_moments_within_atomic_spheres_μB": {"Mn": 2.66, "Ni": 1.69, "O": 0.15}}, "structure": {"cell": {"a": 5.758, "b": 7.651, "c": 9.92, "alpha": 72.09, "beta": 74.98, "gamma": 55.25}, "sites": [["Li", "2i", 0.2429, 0.4052, 0.3957], ["Li", "2i", 0.2473, 0.2077, 0.1907], ["Li", "2i", 0.2566, 0.5924, 0.6081], ["Li", "2i", 0.2574, 0.7906, 0.8091], ["Li", "2i", 0.2617, 0.0026, 0.9943], ["Ni", "2i", 0.2436, 0.596, 0.1005], ["Ni", "2i", 0.246, 0.7974, 0.2969], ["Ni", "2i", 0.2531, 0.2048, 0.7017], ["Ni", "2i", 0.2545, 0.4045, 0.8986], ["Mn", "2i", 0.2517, 0.0004, 0.4999], ["O", "2i", 0.0125, 0.9074, 0.6302], ["O", "2i", 0.0179, 0.1249, 0.8405], ["O", "2i", 0.0212, 0.499, 0.7589], ["O", "2i", 0.0234, 0.6815, 0.9554], ["O", "2i", 0.0296, 0.2739, 0.5546], ["O", "2i", 0.4741, 0.5046, 0.2409], ["O", "2i", 0.4823, 0.3166, 0.0414], ["O", "2i", 0.4851, 0.1239, 0.8445], ["O", "2i", 0.4901, 0.0914, 0.3676], ["O", "2i", 0.4976, 0.7251, 0.443]], "relaxed_in": "r²SCAN+U (U = 2.4 eV on Ni and 1.7 eV on Mn)", "starting_structure": "a calculated one from the Materials Project"}, "ground_state": {"method": "r²SCAN+U", "program": "dft", "energy_above_hull_meV_per_atom": 26, "band_gap_eV": 0.26, "magnetic_order": "ferromagnetic"}, "notes_on_the_results": {"notes": ["The remaining notes are on the crystal's structure and ground state.", "The crystal's relaxation began in space group P-1 with 20 atoms in the primitive cell, and didn't keep that symmetry."]}, "run_times": {"this_property": ["HSE06 single point with band energies, 2 runs (40 atoms, 24 k-points, spin-polarised): 2.7 min (bands at 14 k-points) and 3.7 min (bands at 6 k-points) on 16 vCPUs (Intel Xeon)."]}}